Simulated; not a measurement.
{"title": "HF breaking the Si–N back bond of (*N)₃SiF, on amorphous Si₃N₄ with 4.3 NH₂ and 4.3 NH per nm², at site 3", "sort": "cleavage of a back bond", "process": "chemical etching, by neutral molecules or atoms in a vacuum, with no ions, light or solvent", "equation": "(*N)₃SiF + HF(g) → (*N)₂SiF₂ + *NH", "notation": "A star marks an atom that is bound to the rest of the solid, a dot a dangling bond, and (g) one molecule or atom in the gas.", "surface": "amorphous Si₃N₄ with 4.3 NH₂ and 4.3 NH per nm². On the reacting Si atom, F took the place of NH₂. The values are those of this slab's site 3 alone, and a glass's other sites can differ widely, even with the same formula.", "molecules": ["HF, hydrogen fluoride"], "series": [{"series": "A molecule breaks one of a surface atom's bonds (the proton's relay: none; the surface: amorphous Si₃N₄ with 4.3 NH₂ and 4.3 NH per nm²; the site: 3; the bond: to *N (a back bond); the atom's end groups: F; the atom's bonds to the solid: 3)", "what_changes": "the etchant", "here": "HF"}, {"series": "A molecule breaks one of a surface atom's bonds (the etchant: HF; the surface: amorphous Si₃N₄ with 4.3 NH₂ and 4.3 NH per nm²; the site: 3; the bond: to *N (a back bond); the atom's end groups: F; the atom's bonds to the solid: 3)", "what_changes": "the proton's relay", "here": "none"}, {"series": "A molecule breaks one of a surface atom's bonds (the etchant: HF; the proton's relay: none; the surface: amorphous Si₃N₄ with 4.3 NH₂ and 4.3 NH per nm²; the site: 3; the bond: to *N (a back bond); the atom's bonds to the solid: 3)", "what_changes": "the atom's end groups", "here": "F"}, {"series": "A molecule breaks one of a surface atom's bonds (the etchant: HF; the proton's relay: none; the atom's end groups: F; the atom's bonds to the solid: 3; the kind of bond: one to the solid)", "what_changes": "the surface and its site, and where an atom has unlike bonds the one that breaks", "here": "amorphous Si₃N₄ with 4.3 NH₂ and 4.3 NH per nm²; site 3; (*N)₃SiF; bond to *N (a back bond)"}, {"series": "A molecule breaks one of a surface atom's bonds (the etchant: HF; the proton's relay: none; the surface: amorphous Si₃N₄ with 4.3 NH₂ and 4.3 NH per nm²; the site: 3; the atom's end groups at first: F; the kind of bond: one to the solid; the earlier steps' gas: HF)", "what_changes": "the number of earlier steps on that atom", "here": "0, (*N)₃SiF, bond to *N (a back bond)"}], "method": {"slab": "The slab was cut from a glass that learned NEP potentials quenched from the melt, and that r²SCAN+rVV10 relaxed to zero stress. Its lower part is held, and the cut bonds there are capped with H. The learned PET-MAD-S 1.6 annealed both the glass and the slab's top, and r²SCAN+rVV10 then chose among several forms. For this record DFT relaxed all but the 39 held atoms of the slab's 103 (Si₃₁N₄₅H₂₆F), in a periodic cell of 10.73 by 10.87 Å at 87° (1.16 nm²) that is 22.5 Å high. The cell's sides and the held atoms' places were set beforehand, with our DFT code, another plane-wave PAW code.", "dft": "Plane-wave PAW DFT in VASP 6.6.1, with a cutoff of 500 eV, the Γ point alone, Gaussian smearing of 0.01 eV and a dipole correction. Each gas is one molecule in a box, at the same cutoff. The PAW datasets are VASP's F_GW_new, H_GW, N_GW_new and Si, whose projectors are applied in real space on slabs. Structures were converged on r²SCAN+rVV10's own forces, to 0.03 eV/Å unless a doubt says otherwise, by our optimiser, in which a learned potential only chooses the next point. Each energy is then a single point from a fresh start, with its total moment held at a whole number. Where a closed shell on a slab had orbitals that polarise easily, or a narrow gap, a start with opposed moments was tried too, and a triplet if that won, if the gap was narrow or, in r²SCAN+rVV10, if one atom had filled and empty levels close together. A molecule with a small gap was tried at other total moments. Other methods began from r²SCAN+rVV10's moments, and on a slab kept an open shell's total. The lowest state is given, and that search can miss a lower one. The values in HSE06-D3(BJ), rev-vdW-DF2 and RPBE are such single points on r²SCAN+rVV10's structures, and not those methods' own minima or saddles. RPBE has no dispersion term, so can put a state that dispersion binds, as it does a large adsorbed molecule, far too high. Short launches in RPBE start each run, seed its spins, and print the charges of r²SCAN+rVV10's orbitals, which they then hold still. Their energies and forces, of which VASP can warn, aren't used. HSE06's exact exchange is on VASP's coarser grid (PRECFOCK = Fast), which by an estimate puts about 1% of such cases off by 0.02 to 0.05 eV, or over 10% of a small value.", "search": "Paths were searched with the potential PET-MAD (PET-MAD-S 1.6, learned from r²SCAN without spin), with D3(BJ) added. From 3 choices of reacting atoms it relaxed 154 poses with the bonds half made, tried to climb from 5 of them to saddles, and drove the bonds from 16 other starts, and found 20 paths, repeats included. 4 of the lowest paths were then tried in DFT. The record gives one that runs downhill from the gas if there is one, and otherwise the lowest, preferring those without side reactions. Each saddle has a negative curvature in DFT, and was followed down on both sides. A lower path, or another reaction altogether, may exist. Any barrier between the gas and the path's start wasn't searched for in DFT. Beside those counts, a second search from 23 new starts, with another learned potential, offered DFT two further paths. The lowest product was also sought by a second search, from new starts. Adsorbed forms were then sought again, by 113 relaxations on PET-MAD, this time also keeping those in which a proton passes to a base. Some began on the nearby NH₂ groups, which was only tried for hydrogen halides. DFT relaxed 1 of the new forms, which gave the adsorbed complex.", "zero_point_terms": "They are harmonic, from the vibrations of 9 atoms at and around the reacting bonds, with all the others held. DFT's are from central differences of 0.03 Å, which soften the turning of an X–H, so that a free H₂'s or HF's reads up to about 200i cm⁻¹. "}, "known_errors": ["Where 17 saddles from the same search were set against experiments, mostly for small molecules on silicon and metals, r²SCAN+rVV10's energy from the gas was off by 0.38 eV on average (70% of their mean size), and too low in 16. Against seven measured activation energies of eliminations from silanes, halodisilanes and germanes in the gas, r²SCAN+rVV10 with zero-point terms was off by 0.18 eV on average (8%), and missed our mark on the changes between like reactions (0.28 eV off, or about 100% of their mean size). On those molecules ωB97M-V (7%) and CCSD(T) (5%) met our marks. The highest step of one atom's removal didn't predict the measured activation energies of eight whole etches of Si and SiO₂, and missed our mark. Three of those, all by halogens or their atoms, had a stage for which no path to a stable product was found, and the other five were off by 0.8 eV on average (about 80%). These checks, and any counts of repeated searches, are from calculations in our DFT code, another code. The quickest 26 of 28 steps that were searched afresh in both codes had the same sort of outcome, though in one a search found only a part of the path. Their r²SCAN+rVV10 barriers and other energies differed by a mean 0.018 eV (under 2%), and by at most 0.05 eV but for two reaction energies (0.13 and 0.28 eV), whose searches probably found different products. The other 2 weren't compared.", "In a random 44 steps with a whole barrier, a harder search from another seed moved that by a mean 0.04 eV (3%), and lowered no highest saddle by over 0.05 eV, but in two it found only a barrier 0.3 or 0.5 eV (5 or 48%) higher. Of eight with a partial or stray path, it lowered one by 1.05 eV (75% of those barriers' mean). Of 11 with no barrier, it gave a saddle in one. ", "Energies are electronic ones, extrapolated to no smearing, with no zero-point, thermal or entropy terms and no spin–orbit coupling. They hold for this slab and coverage, and the slab's size wasn't varied for this case.", "A lower adsorbed form may still lie nearby. "], "doubts": ["This is one patch of 1.2 nm² of one glass, whose sites differ from each other and from other patches'. Its top has tetrahedra that share an edge, which may be unusually reactive."], "reacting_bonds": {"mechanism_searched": "The reacting Si atom gains F, and the N atom from which it parts gains H.", "site_and_mechanism": "directly", "bonds_to_form": ["Si63–F104", "N45–H105"], "bonds_to_break": ["F104–H105", "Si63–N45"]}, "outcome": "Two saddles were found on the path.", "values": [{"quantity": "barrier", "definition": "The energy of saddle 1 less that of the adsorbed complex. It's the path's largest rise from a minimum to a later saddle. The path itself starts 0.21 eV above the latter, and no barrier between those two was calculated.", "eV": {"r²SCAN+rVV10": 2.02, "HSE06-D3(BJ)": 2.12, "rev-vdW-DF2": 1.97, "RPBE": 2.08}}, {"quantity": "saddle's energy from the gas", "definition": "The energy of saddle 1 less that of the reactants apart. It's negative where the saddle lies below the gas's level.", "eV": {"r²SCAN+rVV10": 1.13, "HSE06-D3(BJ)": 1.32, "rev-vdW-DF2": 1.11, "RPBE": 1.6}}, {"quantity": "reverse barrier", "definition": "The energy of saddle 1 less that of the path's end. It's the largest such rise on the way back from the path's end.", "eV": {"r²SCAN+rVV10": 0.75, "HSE06-D3(BJ)": 0.72, "rev-vdW-DF2": 0.55, "RPBE": 0.68}}, {"quantity": "adsorption energy", "definition": "The energy of the adsorbed complex less that of the reactants apart. It's negative where the gas binds, and includes a proton's move to a base. Only places near the reacting sites were searched.", "eV": {"r²SCAN+rVV10": -0.89, "HSE06-D3(BJ)": -0.8, "rev-vdW-DF2": -0.86, "RPBE": -0.48}}, {"quantity": "reaction energy", "definition": "The energy of the path's end less that of the reactants apart. It's negative where the step releases energy. The product is the minimum in which this path ends, and may not be the lowest.", "eV": {"r²SCAN+rVV10": 0.38, "HSE06-D3(BJ)": 0.6, "rev-vdW-DF2": 0.56, "RPBE": 0.92}}, {"quantity": "reaction energy to the lowest product found", "definition": "The same equation's energy, to the lowest product of a separate search over sites and conformers, which a learned potential proposed and DFT relaxed. No path to that product was calculated. This case's series take this value. Its route or site: directly. In it N53 is bonded to H105, Si47 and Si61; Si63 is bonded to F104, F103, N66 and N45; F104 is bonded to Si63; H105 is bonded to N53.", "eV": {"r²SCAN+rVV10": -1.25, "HSE06-D3(BJ)": -1.06, "rev-vdW-DF2": -1.03, "RPBE": -0.58}, "agreement": "The slab's 3 methods with dispersion agree on the sign, and span 0.22 eV, or 18% of r²SCAN+rVV10's value. RPBE, without dispersion, has the same sign as r²SCAN+rVV10."}], "notes": ["In the adsorbed complex a proton is already shared or has passed to a base, and no other bond has changed. That is the lowest state found before the highest saddle."], "states": {"about": "All of these are r²SCAN+rVV10's, unless a key names another method. An atom's number is its place in the cell, and a bonded neighbour is any atom within about 1.3 times the sum of the covalent radii, which at a saddle can be a mere contact. Energies count from the surface before the step, with any arriving gas far away. An imaginary wavenumber is from DFT's curvature along a direction that the optimiser's model gave, so its size is roughly a lower limit. Stiff vibrations are the harmonic ones above 1300 cm⁻¹, of the atoms around the reacting bonds alone. A slab's gap and edges are those of the whole thin slab at its k-points, surface states and underside included, so they aren't the material's own. Where a molecule has no bound empty level, its LUMO is a state of its box. The dipole is the whole cell's, and is positive where its positive end is on top. Bader's charges are from VASP's smooth valence density, in basins that critic2 found, and in tests lay up to 0.23 e from those of our DFT code (about 6% of Si's, and 10% of H's). ", "in_order": [{"state": "the surface before the step", "is": "a minimum", "lengths_Å": {"Si63–N45": 1.75}, "bonded_neighbours_Å": {"N45": "Si40 1.71, Si63 1.75, Si42 1.77", "Si63": "F103 1.61, N53 1.74, N66 1.74, N45 1.75"}, "bader_charges_e": {"N45": -2.32, "Si63": 3.13}, "gap_eV": {"r²SCAN+rVV10": 3.86, "HSE06-D3(BJ)": 4.51}, "band_edges_from_the_vacuum_eV": {"r²SCAN+rVV10": {"highest_filled": -4.72, "lowest_empty": -0.86}, "HSE06-D3(BJ)": {"highest_filled": -5.37, "lowest_empty": -0.86}}, "dipole_e_Å": 0.34}, {"state": "the arriving gas", "is": "a molecule of HF", "lengths_Å": {"F104–H105": 0.92}, "stiff_vibrations_per_cm": [4055], "bonded_neighbours_Å": {"F104": "H105 0.92", "H105": "F104 0.92"}, "bader_charges_e": {"F104": -0.77, "H105": 0.77}, "homo_lumo_gap_eV": {"r²SCAN+rVV10": 9.72, "HSE06-D3(BJ)": 10.73}}, {"state": "the adsorbed complex", "is": "a minimum off the path, the lowest that was found before the step's heavy atoms react, which may lie at another site", "energy_eV": -0.89, "lengths_Å": {"F104–H105": 1.37, "H105–N91": 1.11, "F104–H89": 1.74}, "stiff_vibrations_per_cm": [1340, 1411, 1932], "bonded_neighbours_Å": {"H89": "N65 1.03", "N91": "H92 1.02, H93 1.05, H105 1.11, Si61 1.81", "F104": "none", "H105": "N91 1.11"}, "bader_charges_e": {"H89": 0.54, "N91": -1.64, "F104": -0.81, "H105": 0.6, "sum over the atoms from the gas": -0.21}, "gap_eV": {"r²SCAN+rVV10": 3.89, "HSE06-D3(BJ)": 4.74}, "dipole_e_Å": 0.0, "other_bonds_since_the_reactants": "N91–H105 formed"}, {"state": "the path's start", "is": "a minimum", "energy_eV": -0.68, "lengths_Å": {"Si63–F104": 4.0, "N45–H105": 3.07, "F104–H105": 0.97, "Si63–N45": 1.75}, "stiff_vibrations_per_cm": [2934], "bonded_neighbours_Å": {"N45": "Si40 1.70, Si63 1.75, Si42 1.77", "Si63": "F103 1.61, N66 1.73, N53 1.74, N45 1.75", "F104": "H105 0.97", "H105": "F104 0.97"}, "bader_charges_e": {"N45": -2.32, "Si63": 3.13, "F104": -0.82, "H105": 0.73, "sum over the atoms from the gas": -0.09}, "gap_eV": {"r²SCAN+rVV10": 4.04, "HSE06-D3(BJ)": 4.81}, "dipole_e_Å": 0.1}, {"state": "saddle 1", "is": "a saddle", "energy_eV": 1.13, "lengths_Å": {"Si63–F104": 2.06, "N45–H105": 1.14, "F104–H105": 1.35, "Si63–N45": 1.91}, "angles_deg": {"H105–F104–Si63": 68, "N45–Si63–F104": 72, "F104–H105–N45": 137, "Si63–N45–H105": 78}, "imaginary_wavenumber_per_cm": 372, "stiff_vibrations_per_cm": [1377, 1947], "bonded_neighbours_Å": {"N45": "H105 1.14, Si40 1.76, Si42 1.82, Si63 1.91", "Si63": "F103 1.62, F104 2.06, N66 1.73, N53 1.81, N45 1.91", "F104": "Si63 2.06", "H105": "N45 1.14"}, "bader_charges_e": {"N45": -2.17, "Si63": 3.13, "F104": -0.81, "H105": 0.56, "sum over the atoms from the gas": -0.25}, "gap_eV": {"r²SCAN+rVV10": 4.0, "HSE06-D3(BJ)": 4.8}, "dipole_e_Å": 0.06}, {"state": "intermediate 1", "is": "a minimum", "energy_eV": 0.97, "lengths_Å": {"Si63–F104": 1.74, "N45–H105": 1.05, "F104–H105": 1.69, "Si63–N45": 2.02}}, {"state": "saddle 2", "is": "a saddle", "energy_eV": 0.97, "lengths_Å": {"Si63–F104": 1.72, "N45–H105": 1.04, "F104–H105": 1.64, "Si63–N45": 2.11}, "angles_deg": {"H105–F104–Si63": 80, "N45–Si63–F104": 76, "F104–H105–N45": 122, "Si63–N45–H105": 78}, "stiff_vibrations_per_cm": [3052], "bonded_neighbours_Å": {"N45": "H105 1.04, Si40 1.75, Si42 1.81, Si63 2.11", "Si63": "F103 1.64, F104 1.72, N66 1.74, N53 1.85, N45 2.11", "F104": "Si63 1.72", "H105": "N45 1.04"}, "bader_charges_e": {"N45": -2.07, "Si63": 3.13, "F104": -0.85, "H105": 0.51, "sum over the atoms from the gas": -0.34}, "gap_eV": {"r²SCAN+rVV10": 3.89, "HSE06-D3(BJ)": 4.72}, "dipole_e_Å": 0.08}, {"state": "the path's end", "is": "a minimum", "energy_eV": 0.38, "lengths_Å": {"Si63–F104": 1.61, "N45–H105": 1.01, "F104–H105": 1.62, "Si63–N45": 2.98}, "stiff_vibrations_per_cm": [3517], "bonded_neighbours_Å": {"N45": "H105 1.01, Si40 1.69, Si42 1.71", "Si63": "F104 1.61, F103 1.61, N66 1.71, N53 1.73", "F104": "Si63 1.61", "H105": "N45 1.01"}, "bader_charges_e": {"N45": -2.03, "Si63": 3.16, "F104": -0.85, "H105": 0.47, "sum over the atoms from the gas": -0.38}, "gap_eV": {"r²SCAN+rVV10": 3.81, "HSE06-D3(BJ)": 4.63}, "dipole_e_Å": 0.15}]}, "structures": {"about": "Positions in Å of the reacting groups and the atoms that hold them, with the vacuum along +z. The minima and saddles are r²SCAN+rVV10's. The slab is periodic in its plane, so two bonded atoms may be printed a cell apart.", "the path's start": "Si40 3.92 5.09 10.82; Si42 1.96 7.07 11.10; N45 2.30 5.34 11.29; N53 -0.22 4.12 11.82; Si63 1.43 4.24 12.34; N66 2.22 2.72 12.58; F103 1.39 4.94 13.79; F104 4.02 6.64 14.22; H105 3.52 7.07 13.51", "saddle 1": "Si40 3.99 5.08 10.81; Si42 1.96 7.16 11.10; N45 2.41 5.44 11.49; N53 -0.12 4.09 11.78; Si63 1.47 4.23 12.62; N66 2.23 2.67 12.66; F103 0.82 4.81 13.98; F104 3.11 4.94 13.65; H105 2.90 5.63 12.51", "saddle 2": "Si40 3.97 5.08 10.81; Si42 1.93 7.18 11.08; N45 2.39 5.47 11.45; N53 -0.11 4.09 11.85; Si63 1.45 4.19 12.83; N66 2.20 2.62 12.72; F103 0.60 4.50 14.20; F104 2.75 4.89 13.71; H105 2.80 5.80 12.35", "the path's end": "Si40 3.89 5.14 10.80; Si42 1.90 7.16 11.04; N45 2.25 5.49 11.03; N53 -0.30 4.08 12.13; Si63 1.04 3.86 13.20; N66 2.06 2.53 12.88; F103 0.49 3.63 14.70; F104 1.84 5.19 13.61; H105 2.16 5.37 12.03"}, "run_times": ["r²SCAN+rVV10 relaxation in VASP, with the learned potential PET-MAD choosing the steps, 2 runs (103 atoms): 256 to 297 s each on 16 vCPUs (AMD EPYC).", "r²SCAN+rVV10 single point in VASP, after a rough start in RPBE, 16 runs (103 to 105 atoms): 145 to 414 s each on 32 vCPUs (AMD EPYC, Intel Xeon).", "search for the lowest product with the learned potential PET-MAD and D3(BJ) (105 atoms): 641 s on 16 vCPUs (AMD EPYC).", "search for the step's paths with the learned potential PET-MAD and D3(BJ) (105 atoms): 3,552 s on 16 vCPUs (AMD EPYC).", "starts for a second search with the learned potential PET-MAD and D3(BJ) (105 atoms): 378 s on 8 vCPUs (AMD EPYC).", "searches for saddles and their ends with a learned potential, and not DFT (105 atoms): 58 s on one shared H100.", "single points on a second search's paths with the learned potential PET-MAD and D3(BJ) (105 atoms): 121 s on 4 vCPUs (AMD EPYC).", "r²SCAN+rVV10 relaxation of a molecule in VASP, with the learned potential PET-MAD choosing the steps (2 atoms): 112 s on 8 vCPUs (AMD EPYC).", "r²SCAN+rVV10 single point of a molecule in VASP, after a rough start in RPBE (2 atoms): 94 s on 8 vCPUs (AMD EPYC).", "r²SCAN+rVV10 search for saddles and their ends in VASP, with the learned potential PET-MAD choosing the steps (105 atoms): 5,244 s on 32 vCPUs (AMD EPYC).", "r²SCAN+rVV10 relaxation in VASP, with the learned potential PET-MAD choosing the steps, 10 runs (103 to 105 atoms): 150 to 1,713 s each on 32 vCPUs (AMD EPYC, Intel Xeon).", "first guesses at the step's saddles with the learned potential PET-MAD and D3(BJ) (105 atoms): 252 s on 16 vCPUs (Intel Xeon).", "relaxations with a learned potential, and not DFT (105 atoms): 52 s on one shared H100.", "checks of the proposed structures with the learned potential PET-MAD and D3(BJ) (105 atoms): 26 s on 8 vCPUs (AMD EPYC).", "rev-vdW-DF2 single point in VASP, after a rough start in RPBE, 7 runs (103 to 105 atoms): 90 to 125 s each on 16 vCPUs (AMD EPYC, Intel Xeon).", "RPBE single point in VASP, after a rough start in RPBE, 7 runs (103 to 105 atoms): 75 to 105 s each on 16 vCPUs (AMD EPYC, Intel Xeon).", "HSE06-D3(BJ) single point in VASP, after a rough start in RPBE, 7 runs (103 to 105 atoms): 112 to 245 s each on 32 vCPUs (AMD EPYC, Intel Xeon).", "rev-vdW-DF2 single point of a molecule in VASP, after a rough start in RPBE (2 atoms): 34 s on 8 vCPUs (AMD EPYC).", "RPBE single point of a molecule in VASP, after a rough start in RPBE (2 atoms): 20 s on 8 vCPUs (AMD EPYC).", "HSE06-D3(BJ) single point of a molecule in VASP, after a rough start in RPBE (2 atoms): 30 s on 8 vCPUs (AMD EPYC).", "r²SCAN+rVV10 force constants by finite differences in VASP, 6 runs (103 to 105 atoms): 2,331 to 2,732 s each on 32 vCPUs (AMD EPYC, Intel Xeon).", "r²SCAN+rVV10 force constants by finite differences in VASP (2 atoms): 263 s on 8 vCPUs (AMD EPYC).", "search for adsorbed complexes with the learned potential PET-MAD and D3(BJ) (105 atoms): 783 s on 16 vCPUs (Intel Xeon)."]}